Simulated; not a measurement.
{"formula": "ZnN2H4Te", "space_group": "P2_1", "property": "spontaneous polarisation and its reversal", "method": {"name": "r²SCAN+rVV10, by the Berry phase along a path from a relaxed non-polar structure, at 0 K", "program": "The DFT code, with our own scripts for that structure, the path, the branch and the barrier", "known_error": "No measurement tests this route's polarisation, but those of 22 ferroelectric phases were typically 28% from the measured ones in our tests."}, "notes": ["The polarisation by this route is the change from the reference, a non-polar structure halfway to the reversed crystal, on the one branch that the Berry phase follows over 7 points of a path from there to the crystal, which are interpolated and not relaxed. It is the charge that this route carries, and one that moves other atoms, or turns whole molecules, can give another size or the opposite sign.", "Protons move on this route. One that turns whole molecules or groups right over isn't tried, and may be far easier, with a polarisation of another size or the opposite sign.", "The reference was relaxed with its symmetry held, and is given with its own axes, origin and order of sites.", "The search went on to far references, which take a large shear, or a shift of over 1.2 Å for some atom or 0.56 Å as a root mean square.", "Of six far references that were found, DFT was given only the two that a learned potential, PET-OMat, chose after relaxing each itself. No value here is the potential's.", "References were sought only in the crystal's primitive cell. An antipolar order that needs a larger cell wasn't tried, and could lie far lower, even below the crystal.", "The values leave out spin–orbit coupling.", "The remaining notes are on the crystal's structure and ground state.", "The gap in r²SCAN+rVV10 is typically 20 to 30% too narrow, by our tests."], "caution": "Some of these results are doubtful; see the notes after them.", "structure": {"cell": {"a": 4.188, "b": 6.849, "c": 7.224, "beta": 99.5}, "sites": [["Zn", "2a", 0.2317, 0, 0.4484], ["N", "2a", 0.165, 0.8788, 0.1809], ["N", "2a", 0.3928, 0.9531, 0.0681], ["H", "2a", 0.0718, 0.3983, 0.8819], ["H", "2a", 0.203, 0.7319, 0.1967], ["H", "2a", 0.2943, 0.9363, 0.9297], ["H", "2a", 0.4053, 0.1002, 0.0921], ["Te", "2a", 0.2148, 0.3742, 0.3699]], "relaxed_in": "r²SCAN+rVV10", "starting_structure": "a measured one from the Crystallography Open Database"}, "values": {"spontaneous_polarisation_μC_per_cm2": null, "switching_barrier_upper_bound_meV_per_atom": 384, "polar_well_depth_upper_bound_meV_per_atom": 131, "ideal_switching_field_upper_bound_MV_per_cm": null, "polarisation_by_this_route_μC_per_cm2": 27.9, "its_components_along_the_axes_μC_per_cm2": {"b": 27.9}, "quanta_between_branches_μC_per_cm2": {"b": 53.7}, "shifts_along_the_polarisation_Å": {"Zn": 0.58, "N1": -0.25, "N2": 0.25, "H1": -0.12, "H2": -0.38, "H3": 0.14, "H4": 0.39, "Te": -0.29}, "reference_band_gap_eV": 2.57, "reference_energy_above_the_crystal_meV_per_atom": 131, "reference_structure": {"space_group": "P2_1/m", "cell": {"a": 4.417, "b": 6.784, "c": 6.999, "beta": 102.06}, "sites": [["Zn", "2e", 0.0315, 0.25, 0.0969], ["N", "2e", 0.2124, 0.25, 0.717], ["N", "2e", 0.9685, 0.25, 0.8212], ["H", "2e", 0.1198, 0.25, 0.5689], ["H", "2e", 0.7706, 0.25, 0.7183], ["H", "4f", 0.345, 0.1222, 0.7444], ["Te", "2e", 0.5988, 0.25, 0.2876]]}}, "ground_state": {"method": "r²SCAN+rVV10", "program": "dft", "energy_above_hull_meV_per_atom": 134, "magnetic_order": "none"}, "notes_on_the_results": {"notes": ["The polarisation is given as this route's and not as the crystal's, since a path with a barrier of over 300 meV per atom doesn't show that a field could reverse the crystal.", "The shifts of the crystal's sites run from the reference to the crystal, and are measured from the mean of the N atoms. The largest shift in any direction is 1.58 Å, of Zn.", "The path has a hump, 40% of the way from the crystal to the reference. It may be far smaller or absent on a better path, and another route could be easier. Without the hump, the barrier would be the reference's own height.", "No switching field is given, since the polarisation, as interpolated over 4 even steps, grows only slowly along part of the path, or falls there.", "The path has a gap at every point that was calculated.", "A far one, in space group Cmcm, lies 328 meV per atom above the crystal. It gives no polarisation, since it has no gap, or one under 0.15 eV, in r²SCAN+rVV10 (whose gaps are usually too narrow).", "A far one, in space group Cmcm, lies 337 meV per atom above the crystal. It gives no polarisation, since it has no gap, or one under 0.15 eV, in r²SCAN+rVV10 (whose gaps are usually too narrow)."]}, "run_times": {"this_property": ["r²SCAN+rVV10 relaxation, 8 runs (16 atoms): from 13 s (192 k-points, 8 steps) to 36 s (54 k-points, 22 steps) on 16 vCPUs, summing to 3.1 min.", "r²SCAN+rVV10 single point with band energies, 2 runs (16 atoms, 48 k-points): 4 s (bands at 47 k-points) and 9 s (bands at 119 k-points) on 16 vCPUs.", "r²SCAN+rVV10 single point with Berry-phase polarisation, 7 runs (16 atoms, 96 k-points): 23 to 32 s each on 4 vCPUs (Intel Xeon), summing to 3.5 min.", "The learned potential PET-OMat, screening of polarisation-switching paths (16 atoms, 6 paths): 49 s on 4 vCPUs (Intel Xeon).", "Together these used 71 vCPU-minutes."]}}